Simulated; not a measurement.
{"formula": "La5Zr3N8", "space_group": "R-3m", "property": "electric field gradients and quadrupole couplings", "method": {"name": "r²SCAN", "program": "dft", "known_error": "In our tests on 74 crystals, 83 quadrupole couplings of various elements lay typically 10% from the measured ones, and within 25% four times in five, though small ones can be far off."}, "notes": ["The gradients are for atoms at rest. Vzz is the tensor's principal value of largest size. A coupling is the size of eQVzz/h, for the isotope's tabulated quadrupole moment Q (Stone, IAEA, INDC(NDS)-0833, 2021). A site's number counts its element's sites in the structure's order.", "At La1, La2, La3 and Zr, a coarser mesh of k-points may change the gradient by up to a quarter, or by 0.04 × 10²¹ V/m² where it is small."], "structure": {"cell": {"a": 6.989, "c": 17.656}, "sites": [["La", "3a", 0, 0, 0], ["La", "3b", 0, 0, 0.5], ["La", "9d", 0.5, 0, 0.5], ["Zr", "9e", 0.5, 0, 0], ["N", "6c", 0, 0, 0.2621], ["N", "18h", 0.1547, 0.8453, 0.5953]], "relaxed_in": "r²SCAN", "starting_structure": "a guess, made by putting other elements into a known structure and scaling its cell"}, "values": {"sites": {"La1": {"Vzz_1e21_V_per_m2": 16.6, "asymmetry": 0.0, "isotope": "139La", "quadrupole_coupling_size_MHz": 82.9, "highest_NQR_line_MHz": 17.8}, "La2": {"Vzz_1e21_V_per_m2": -23.3, "asymmetry": 0.0, "isotope": "139La", "quadrupole_coupling_size_MHz": 116, "highest_NQR_line_MHz": 24.8}, "La3": {"Vzz_1e21_V_per_m2": -13.2, "asymmetry": 0.29, "isotope": "139La", "quadrupole_coupling_size_MHz": 65.9, "highest_NQR_line_MHz": 14.0}, "Zr": {"Vzz_1e21_V_per_m2": 5.08, "asymmetry": 0.42, "isotope": "91Zr", "quadrupole_coupling_size_MHz": 21.6, "highest_NQR_line_MHz": 6.28}, "N1": {"Vzz_1e21_V_per_m2": -0.76, "asymmetry": 0.0, "Vzz_axis": "along c", "isotope": "14N", "quadrupole_coupling_size_MHz": 0.376, "highest_NQR_line_MHz": 0.282}, "N2": {"Vzz_1e21_V_per_m2": -1.94, "asymmetry": 0.2, "Vzz_axis": "towards a neighbouring La", "isotope": "14N", "quadrupole_coupling_size_MHz": 0.958, "highest_NQR_line_MHz": 0.767}}}, "ground_state": {"method": "r²SCAN", "program": "dft", "energy_above_hull_meV_per_atom": 55, "magnetic_order": "none"}, "notes_on_the_results": {"notes": ["By Löwdin's projections, N1's p orbital along the axis of Vzz holds 1.41 electrons, and the two across it 1.39 each on average; N2's p orbital along the axis of Vzz holds 1.41 electrons, and the two across it 1.38 each on average. These counts move charge from anions to cations, so they compare only between sites with like neighbours, and to about 0.03 electron. In our tests an imbalance of under 0.2 electron followed the gradient poorly."]}, "run_times": {"this_property": ["r²SCAN single point with electric field gradients (16 atoms, 9×9×9 k-mesh): 11 s on 16 vCPUs (AMD EPYC).", "r²SCAN single point with electric field gradients (16 atoms, 7×7×7 k-mesh): 19 s on 4 vCPUs (AMD EPYC).", "r²SCAN single point (16 atoms, 7×7×7 k-mesh): 32 s on 4 vCPUs (AMD EPYC).", "Together these used 6.3 vCPU-minutes."]}}